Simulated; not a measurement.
{"property": "capture of carriers at a defect's level", "host": "monoclinic HfO₂", "formula": "HfO2", "space_group": "P2_1/c", "defect": "Hg on a site of Hf", "symbol": "Hg_Hf", "level": "(0/-1)", "series": ["Capture at the levels of Hg_Hf in monoclinic HfO₂", "Capture at the (0/-1) level of Hg_Hf in monoclinic HfO₂, alone and with a neighbouring defect", "Capture at the (0/-1) level of defects on a site of Hf in monoclinic HfO₂", "Capture at the (0/-1) level of Hg on a cation's site, in several hosts"], "method": "Every value is calculated by DFT, and not measured, in our plane-wave PAW DFT code. Each is under its method's name: the screened hybrid HSE06; DD-r²SCAN, which is r²SCAN with a share of 1/ε∞ = 0.22 of unscreened exact exchange; the middle-range hybrid HISS; or plain r²SCAN, whose gap is too narrow. The cell has 144 sites, on r²SCAN's lattice, with one mean-value k-point and smooth cutoffs centred on 510 eV (HSE06 and HISS) and 540 eV (DD-r²SCAN and r²SCAN). Each charge's start came from a search of many sites, shapes and spins in r²SCAN and HSE06. HSE06 relaxed those starts. To find two states that a downhill path joins, one charge's structure is then given the other charge and relaxed. Each method relaxed both states at those spins, and followed each along the line through the minima, with closed shells kept unpolarised. Lower electronic states were searched for at both minima's structures, and not at the other points. The points take a looser SCF tolerance than the default, which moved a test's energy by under 0.2 meV. Where the carrier leaves its orbital on the defect, the difference of the two curves is extended as a straight line. Levels have Kumagai and Oba's correction (Phys. Rev. B 89, 195205), and count from that method's own band edges. The ions beyond the cell are added, as a second vibration that a point charge displaces, to the relaxation energies, Huang–Rhys factors, light, barriers and cross-sections. Cross-sections follow Alkauskas, Yan and Van de Walle (Phys. Rev. B 90, 075202), on each method's anharmonic curves. All take HSE06's electron–phonon coupling with the bands within 26 meV of the edge, uncorrected for the cell's charge, and a point charge's Sommerfeld factor at HSE06's harmonic mean mass. That analysis is by our own code. There is no spin–orbit coupling, dispersion term, vibrational entropy or narrowing of the gap by vibrations.", "lab_check": {"result": "This kind missed most of the marks that were set before it was compared with measurements. Only its levels passed. The figures are HSE06's, mostly for Si, Ge and GaN, and no gate oxide or silicon nitride was checked.", "levels": "Passed in HSE06 and DD-r²SCAN, and missed in the other two. 55 of 57 were found, and missed by 0.13 eV on average (10% of the gap), and by up to 0.67. DD-r²SCAN's missed by 0.13, HISS's by 0.18 and r²SCAN's by 0.28. Differences within a host missed by 0.14 eV, which is 90% of their mean size, though those over 0.2 eV had the right sign in 93% of pairs. The only three in oxides (Ga₂O₃ and ZnO) were all about 0.4 eV too shallow (34 to 71% of their depth). HSE06's gaps of GaN and AlN are 8% too narrow, and the other hybrids' 5 to 16% too wide. Oxides' gaps may be further off.", "relaxation_energies": "Missed. 20 were too large by 0.17 eV on average (53% of the measured mean), as an offset and not a factor, and the other hybrids' were larger still. In GaN about 0.07 eV of that comes from how the measured ones are defined. Changes within a host were good to 28%, and those over 0.1 eV had the right sign in 96% of pairs. Ten phonon energies were 37% too low, largely as they leave out the ions beyond the cell.", "light": "Missed. All 16 energies were too low, by 0.45 eV on average (17%; DD-r²SCAN's missed by 12% and HISS's by 11%) and by up to 1.3 in ZnO, though changes over 0.2 eV within a host all had the right sign. Ten widths in GaN were within 11% on average, but their order was unreliable.", "cross_sections": "Missed badly. 30 of 44 got a value. The 16 that release under three times their relaxation energy were off by a median factor of 10, and by up to 10⁵. The other 14 were off by a median factor of about 6,000, and by up to 10¹⁰ or more, nearly all too low, as were all 7 at attractive centres.", "barriers": "Missed. The cross-sections' own had a value for only 11, which missed by 0.02 eV on average, or as much as their size. Of the 16 classical barriers on the curves, 8 were under 0.1 eV, and the rest were 0.12 to 2.3 eV. So a high barrier or a small cross-section here doesn't show that the real capture is slow."}, "known_error": "A random sample, of 69 levels of 25 defects, was repeated in HSE06 in a cell about twice as large, at one k-point. In gaps over 2 eV the levels moved by 0.3% of the gap on average, the relaxation energies by 1.5% of their mean and the barriers by 5% of theirs. In narrower gaps those were 1.3%, 7% and 27%, the last mostly in a few cases. Cross-sections typically moved under twofold, but at worst by over 10⁵ (in Ge). By the later, fuller set of those repeats, about one in nine distances between the minima, and one in seven Huang–Rhys factors, moved by 10% or more. Searching 26 crossings in all coordinates changed their barriers by about 20% of their mean, and lowered 5 by over 0.1 eV. In a small cell, VASP's HSE06 repeated 172 sums of the two relaxation energies to 0.3% of their mean in the wider gaps, and to 0.5% in the narrower. In one more it ended in another electronic state, and was 55% higher. A barrier that rests on an extended curve is rough. Searching 47 defects again, with three times the random moves, found a state that was over 0.1 eV lower at 5 of their 154 stable charges (3%), all in oxides.", "definitions": "Q is the mass-weighted distance along the straight line from the higher charge's minimum (x = 0) to the lower's (x = 1). A charge's relaxation energy is its energy at the other's structure above its own minimum. Its phonon energy is from the cell's curvature along Q about that minimum, and its Huang–Rhys factor counts the phonons in its relaxation. A barrier on the curves is the least classical energy at which the two states meet, with the carrier at its band's edge. Tunnelling or a crossing off the line can make a real activation energy far lower, and a repulsive centre's field adds to it. Marcus's is (released − λ)²/4λ, for the mean relaxation energy λ, where the two are within twofold. A capture is inverted if it releases more than the final charge's relaxation energy. Light's energies are vertical ones, between the level and that band's edge. They're given where they lie in the gap and both charges keep the carrier on the defect, and don't show that it glows. A width is at half height, for a Gaussian. It takes one vibration along the line for all those in the cell, and so is narrower than they would give wherever soft and stiff ones both take part. A cross-section is for direct capture by many phonons alone, into one final structure, and is the coefficient over √(3kT/m), with the density-of-states mass. It leaves out capture through excited or hydrogen-like states, other vibrations, Auger capture and light, so a real one can be far larger. The carrier is taken to be in its band, though many oxides trap holes by themselves. A host's atom between the sites, with an empty site beside it, has sometimes just swung aside by about 1 Å, with its bonds whole. A small v is a vacancy.", "notes_with_values_in_HSE06_unless_they_name_another_method": ["In this host HSE06 traps a hole with no defect, about 0.11 eV from its band's edge. So a defect binds one only by as much as its level is deeper than that.", "Some of these results are doubtful; see the notes after them."], "band_gap_eV": {"HSE06": 5.72, "DD-r²SCAN": 6.58, "HISS": 6.58, "r²SCAN": 4.59}, "level_above_valence_band_eV": {"HSE06": 1.38, "DD-r²SCAN": 1.67, "HISS": 1.99, "r²SCAN": 0.2}, "distance_between_the_minima_u½Å": {"HSE06": 6.1, "DD-r²SCAN": 5.6, "HISS": 5.17, "r²SCAN": 6.06}, "longest_move_of_an_atom_Å": {"HSE06": 0.89, "DD-r²SCAN": 0.87, "HISS": 0.8, "r²SCAN": 0.87}, "part_of_each_relaxation_energy_from_ions_beyond_the_cell_eV": 0.28, "states": [{"charge": 0, "net_spin_μB": 0, "structure_in_HSE06": "One Hg lies on a 7-fold site of Hf, with 6 O at 2.15 to 2.49 Å. Of the host's other atoms, these have drawn together: O–O from 2.79 to 1.45 Å.", "relaxation_energy_eV": {"HSE06": 1.44, "DD-r²SCAN": 1.64, "HISS": 2.41, "r²SCAN": 0.44}, "phonon_energy_meV": {"HSE06": 74, "DD-r²SCAN": 76, "HISS": 84, "r²SCAN": 63}, "Huang_Rhys_factor": {"HSE06": 19.0, "DD-r²SCAN": 21.0, "HISS": 29.0, "r²SCAN": 5.9}}, {"charge": -1, "net_spin_μB": 1, "structure_in_HSE06": "One Hg lies on a 7-fold site of Hf, with 7 O at 2.10 to 2.58 Å.", "relaxation_energy_eV": {"HSE06": 4.2, "DD-r²SCAN": 4.37, "HISS": 4.56, "r²SCAN": 4.11}, "phonon_energy_meV": {"HSE06": 31, "DD-r²SCAN": 27, "HISS": 26, "r²SCAN": 31}, "Huang_Rhys_factor": {"HSE06": 130.0, "DD-r²SCAN": 150.0, "HISS": 170.0, "r²SCAN": 130.0}}], "electron_capture": {"reaction": "Hg_Hf(0) + e⁻ → Hg_Hf(-1)", "centre": "neutral", "energy_released_eV": {"HSE06": 4.34, "DD-r²SCAN": 4.91, "HISS": 4.58, "r²SCAN": 4.39}, "barrier_rests_on_an_extended_curve_in": "HSE06, DD-r²SCAN, HISS and r²SCAN", "barrier_on_the_curves_eV": {"HSE06": 0.0, "DD-r²SCAN": "0.0 to 0.1, by where the extension begins", "HISS": 0.0, "r²SCAN": 0.01}, "Marcus's_barrier_eV": {"HISS": 0.09}, "emitted_light_eV": {"HSE06": 0.14, "DD-r²SCAN": 0.54, "r²SCAN": 0.28}, "absorbed_light_that_frees_the_carrier_eV": {"DD-r²SCAN": 6.55}, "no_cross_section": "No usable electron–phonon coupling was obtained."}, "hole_capture": {"reaction": "Hg_Hf(-1) + h⁺ → Hg_Hf(0)", "centre": "attractive", "energy_released_eV": {"HSE06": 1.38, "DD-r²SCAN": 1.67, "HISS": 1.99, "r²SCAN": 0.2}, "barrier_on_the_curves_eV": {"HSE06": 0.0, "DD-r²SCAN": 0.0, "r²SCAN": 0.05}, "Marcus's_barrier_eV": {"HISS": 0.16}, "absorbed_light_that_frees_the_carrier_eV": {"HSE06": 5.58, "DD-r²SCAN": 6.04, "HISS": 6.55, "r²SCAN": 4.31}, "doubts_on_the_cross_section": "The coupling was taken at a minimum beyond the stretch over which the curves follow one orbital, so it may be another orbital's. A value over 1.4e-14 cm² passes what s-wave scattering allows at 300 K, so it only shows that the capture is very fast.", "direct_multiphonon_cross_section_at_300_K_cm²": {"HSE06": 1.1e-13, "DD-r²SCAN": 6.5e-14, "HISS": 4.4e-15, "r²SCAN": 3.5e-14}, "its_range_among_the_hybrids_in_decades": 1.4, "in_HSE06": {"coupling_eV_per_u½Å": 0.0054, "coupling_taken_at": "Hg_Hf(0)", "Sommerfeld_factor_at_300_K": 15.0, "coefficient_at_300_K_cm³_per_s": 7e-07, "cross_section_cm²": {"150 K": 2.4e-13, "450 K": 6.1e-14}, "its_activation_energy_near_300_K_eV": -0.03}}, "agreement_between_methods": {"the_level_lies": {"in the gap's lower half": "HSE06, DD-r²SCAN, HISS and r²SCAN"}, "the_lower_barrier_on_the_curves_is": {"neither, within 0.05 eV or both too high": "HSE06 and r²SCAN", "the electron's": "HISS"}, "the_electron's_capture_is": {"inverted": "HSE06, DD-r²SCAN, HISS and r²SCAN"}, "the_hole's_capture_is": {"not inverted": "HSE06, HISS and r²SCAN", "inverted": "DD-r²SCAN"}, "range_of_λ_among_the_hybrids_as_percent_of_its_mean": 21}, "atoms_in_HSE06": {"orbital_that_takes_the_carrier": "By Löwdin's projections at x = 0.5 and one k-point, which can make like atoms differ, it has 37% on O7 (mostly p), 26% on O8 (mostly p), 8% on O1 (mostly p) and 7% on Hg1 (mostly d), and 6% on the half of the atoms that is furthest from the defect.", "bonds_and_near_distances_that_change_most_Å_from_0_to_-1": ["O8–O7 1.451 → 2.679", "O7–Hg1 3.029 → 2.187", "Hf2–O7 2.950 → 3.705", "O1–O7 3.21 → 2.67", "Hf1–O7 2.303 → 2.080", "Hf2–O8 2.226 → 2.044", "Hf3–O8 2.210 → 2.050"], "columns": "atom | place at x = 0, in Å from the defect's middle | move to x = 1, in Å | moments at x = 0 and 1, in μB | Bader charges likewise", "nearest_atoms": ["Hg1 | 0.00 0.00 0.00 | 0.02 -0.02 0.10 | 0.00 0.21 | 1.17 1.34", "O1 | 1.84 -1.01 0.47 | 0.02 0.01 -0.12 | 0.00 0.20 | -1.27 -1.18", "O2 | 1.09 1.78 -0.65 | 0.03 -0.02 -0.07 | 0.00 -0.01 | -1.28 -1.29", "O3 | -0.80 -1.49 -1.50 | 0.04 0.08 0.08 | 0.00 0.09 | -1.34 -1.29", "O4 | -1.24 -1.57 1.29 | -0.05 -0.04 0.03 | 0.00 0.00 | -1.35 -1.35", "O5 | -1.65 1.30 1.13 | -0.04 -0.05 -0.05 | 0.00 0.08 | -1.36 -1.32", "O6 | -1.29 1.23 -1.73 | 0.01 0.01 -0.01 | 0.00 0.00 | -1.37 -1.37", "O7 | 0.60 0.70 2.88 | 0.14 0.06 -0.88 | 0.00 0.33 | -0.71 -1.12", "Hf1 | 2.52 -0.41 2.28 | -0.05 0.05 -0.05 | 0.00 0.01 | 2.76 2.77", "O8 | 0.51 1.27 4.22 | -0.25 0.32 0.29 | 0.00 0.02 | -0.77 -1.35", "Hf2 | -0.98 0.00 5.27 | 0.07 0.09 -0.02 | 0.00 0.00 | 2.77 2.77", "Hf3 | 2.09 2.71 4.78 | -0.12 -0.03 0.02 | 0.00 0.00 | 2.75 2.77", "O9 | -0.10 0.87 6.97 | -0.08 -0.13 0.17 | 0.00 0.00 | -1.37 -1.36"]}, "curves_in_HSE06": {"columns": "x | Q in u½Å | the cell's energy in eV above its own minimum, of Hg_Hf(0) | of Hg_Hf(-1). Brackets mark a point that the curve leaves out, as one charge's electrons are changing their state there or before it, and a dash one that wasn't obtained.", "points": ["-0.27 | -1.62 | 2.659 | –", "-0.21 | -1.28 | 1.446 | –", "-0.15 | -0.90 | 0.630 | –", "-0.10 | -0.61 | 0.262 | (4.599)", "0.00 | 0.00 | 0.000 | (3.916)", "0.12 | 0.76 | 0.250 | 2.547", "0.25 | 1.53 | 0.752 | 1.445", "0.38 | 2.29 | 1.207 | 0.791", "0.50 | 3.05 | 1.434 | 0.447", "0.62 | 3.82 | 1.460 | 0.275", "0.75 | 4.58 | 1.376 | 0.164", "0.88 | 5.34 | 1.257 | 0.057", "1.00 | 6.10 | 1.161 | 0.000", "1.21 | 7.39 | 1.194 | 0.252", "1.32 | 8.05 | 1.392 | 0.622", "1.46 | 8.90 | 1.935 | 1.430", "1.59 | 9.73 | 2.864 | 2.637"]}, "host_crystal": {"primitive_cell_Å": ["5.1136 0.0000 -0.0068", "0.0000 5.1816 0.0000", "-0.8647 0.0000 5.2237"], "supercell_matrix": [[-1, 2, -1], [1, 2, 1], [2, -1, -1]], "nearest_image_Å": 12.4, "means_over_directions_in_r²SCAN": {"optical_permittivity": 4.55, "static_permittivity": 17.6, "mean_longitudinal_optical_phonon_meV": 83}, "masses_of_one_band_and_valley_in_HSE06": {"electron": {"density_of_states": 1.6, "harmonic_mean": 1.3}, "hole": {"density_of_states": 3.1, "harmonic_mean": 2.7}}}, "notes_on_the_results": {"notes_with_values_in_HSE06_unless_they_name_another_method": ["At the other charge's structure Hg_Hf(0) has a lower electronic state than the one whose values are given: by 0.41 eV in HSE06 (net spin 2 μB), 0.71 eV in DD-r²SCAN (net spin 2 μB), 1.09 eV in HISS (net spin 2 μB) and 0.20 eV in r²SCAN (net spin 2 μB).", "In HSE06, DD-r²SCAN and HISS the carrier changes its orbital on the defect between the minima. The curves keep to one orbital, so barriers beyond that change are less sure.", "In HSE06, DD-r²SCAN and r²SCAN a curve has a hump between the minima, so the straight line is a poor path, and its barriers, phonon energies and cross-sections may be far off.", "In HISS an atom moves by over 0.6 Å, so one straight vibration describes the change only roughly."]}, "run_times": ["HSE06 relaxation and search for lower electronic states in our DFT code, 3 runs (144 atoms): 28 to 45 s each on one H200.", "HSE06 in our DFT code: both charges' relaxations, the points of both curves, and the searches for lower electronic states (144 atoms): 314 s on one H200.", "HSE06 relaxation of the perfect supercell, and band edges in the primitive cell, in our DFT code (144 atoms): 19 s on one H200.", "HSE06 electron–phonon couplings with the band edges in our DFT code (144 atoms): 67 s on one H100.", "DD-r²SCAN in our DFT code: both charges' relaxations, the points of both curves, and the searches for lower electronic states (144 atoms): 435 s on one H200.", "DD-r²SCAN relaxation of the perfect supercell, and band edges in the primitive cell, in our DFT code (144 atoms): 17 s on one H200.", "HISS in our DFT code: both charges' relaxations, the points of both curves, and the searches for lower electronic states (144 atoms): 358 s on one H200.", "HISS relaxation of the perfect supercell, and band edges in the primitive cell, in our DFT code (144 atoms): 49 s on one H200.", "r²SCAN in our DFT code: both charges' relaxations, the points of both curves, and the searches for lower electronic states (144 atoms): 3,145 s on 32 vCPUs (Intel Xeon).", "r²SCAN relaxation of the perfect supercell, and band edges in the primitive cell, in our DFT code (144 atoms): 20 s on 32 vCPUs (AMD EPYC)."]}